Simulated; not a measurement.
{"formula": "ZnS", "space_group": "F-43m", "property": "the electronic and static permittivities, Born charges and optical vibrations at Γ", "method": {"name": "the dielectric response, starting from the crystal as relaxed in HSE06+D3", "program": "our DFT code", "run_in": "HSE06+D3", "as_run": ["Our DFT code calculated the response to a field and the vibrations at Γ by perturbation theory in HSE06+D3, for the relaxed crystal."], "by_quantity": ["birefringence: HSE06+D3, of the electrons alone, at long wavelengths; in size", "refractive index: HSE06+D3, of the electrons alone, at long wavelengths"], "in_general": "Perturbation theory gives the electronic permittivity and, except in most magnets, the Born charges. Where it can't take the ground state's functional, another stands in. Harmonic vibrations give the ions' part. Against measurements, r²SCAN's electronic permittivity was typically 5% off (HSE06's 2%), at worst 31% high or 66% low, and the top frequency 3%. Across 120 crystals, r²SCAN's static permittivity was typically 4% off below 20, and 21% above. Our DFT code gives the electrons' response and force constants. A repeat uses VASP. Our own scripts take slopes where runs give only forces or Berry phases, impose symmetry and sum rules, find the modes, and apply Gonze and Lee's formulas."}, "notes": ["Our DFT code calculated the response to a field and the vibrations at Γ by perturbation theory in HSE06+D3, for the relaxed crystal."], "values": {"electronic_permittivity": 5.15, "static_permittivity": 7.9, "refractive_index": 2.269, "birefringence": 0, "lowest_optical_vibration_at_Γ_in_cm⁻¹": 289, "highest_vibration_at_Γ_without_the_longitudinal_shift_in_cm⁻¹": 289, "highest_vibration_at_Γ_with_the_longitudinal_shift_in_cm⁻¹": 359}, "structure": {"cell": {"a": 5.359}, "sites": [["Zn", "4a", 0, 0, 0], ["S", "4c", 0.25, 0.25, 0.25]], "relaxed_in": "HSE06+D3", "starting_structure": "a measured one from the Crystallography Open Database"}, "notes_on_the_results": {"notes": ["Electronic permittivity ε∞, with the ions held: 5.15. Well below the gap and above the vibrations, the mean gives a refractive index of 2.269.", "Born charges in e, as means over directions: Zn +1.98, S −1.98.", "Static permittivity, with the ions free and the cell held: 7.94. The ions' part comes from the vibration at 289 cm⁻¹, whose kinetic energy is 67% S and 33% Zn.", "Optical vibrations at Γ, without the longitudinal shift, in cm⁻¹: 289* (×3). Those marked * are infrared-active. With the field that a long polar wave brings, the highest frequency in any direction is 359 cm⁻¹."]}, "run_times": {"this_calculation": ["Our DFT code, HSE06+D3 DFPT Γ-point phonons with their ground state (2 atoms, 7×7×7 k-mesh): 45 s on 16 vCPUs (Intel Xeon).", "Our DFT code, HSE06 single point (2 atoms, 5×5×5 k-mesh): 6 s on 16 vCPUs (Intel Xeon).", "Our DFT code, HSE06 DFPT permittivity and Born charges with their ground state (2 atoms, 5×5×5 k-mesh, 6×6×6 k-mesh for the field's response in a reduced basis, 4×4×4 k-mesh for the exact exchange in that response): 37 s on 16 vCPUs (Intel Xeon).", "Together these used 23 vCPU-minutes."]}}